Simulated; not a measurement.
{"what": "The passage of one H₂ molecule from the gas through monolayer 1H-TaS₂ with no defect.", "series": ["Gases through monolayer 1H-TaS₂ with no defect (the gas changes)", "H₂ through openings in monolayer 1H-TaS₂ (the opening changes)", "H₂ through sheets with no defect (the sheet changes)"], "method": "Plane-wave PAW DFT in VASP 6.6.1, with Gaussian smearing of 0.1 eV, and a correction of the energy for the cell's dipole. Structures, and every value that names no other method, are from rev-vdW-DF2 on a shifted 2×2 k-mesh, at its own lattice constant. Structures, paths and vibrations are on quicker settings (450 eV, coarser grids and softer datasets), and the values under energies are single points at 500 eV. At each minimum and top the next lower total moment was tried too. So was the next higher, if the free guest and the empty sheet have that much, if moments were opposed, or if the gap for turning a spin was under 1.2 eV. Where a low-lying state had two or more unpaired electrons on separate atoms, one start with those opposed was tried as well. The values of optB86b-vdW, RPBE+D3(0) are single points at those structures, from rev-vdW-DF2's lowest spin state and any of another total within 0.4 eV, and not their own minima or saddles. r²SCAN+rVV10 isn't used, as it gave this metallic sheet a spin-density wave from some starts and none from others. D3 is added by the library dftd3, with no three-body term. Each value under energies includes the change that rev-vdW-DF2 gave on a shifted 4×4 k-mesh. The periodic cell is neutral, with one guest, and the sheet free-standing, with no substrate or field. Spin is collinear, with no spin–orbit coupling. Energies are static, with no zero-point or thermal terms, except where they say so.", "search": "The learned potential PET-MAD-S 1.6 proposed the structures. It relaxed the gas from 36 random places and turns within the sheet, each at a fixed height and within 2.1 Å of the cell's middle, and from ten above it. From 1 of the lowest of those in which the gas and the sheet stayed whole, it pulled the gas out to both sides, which gave no whole way through. Minima were relaxed in rev-vdW-DF2 with every atom free and the cell fixed. No way was tried on which the gas comes out in pieces or changes atoms with the sheet, and reactions weren't searched for, so a lower route or minimum may exist.", "lab_check": "This kind missed four of its five marks against measurements, in r²SCAN+rVV10, one of them only for want of two rates. The barriers out of bilayer silica's cage for Ar, Kr and Xe are 1% under, 11% over and 22% over those that we infer from release temperatures on Ru (Zhong et al., Adv. Funct. Mater. 29, 1806583), so their rise from Ar to Xe is 57% too steep. Ten wells on graphene are 19% deeper in all than values scaled from graphite's, and neon's twice as deep. Three wells' heights are within 4%. Of twelve measured limits on rates through perfect sheets, ten are met, and for two we have no rate. We found no measured barrier for a known vacancy, boundary or hole, so those are unchecked.", "known_errors": "The search can miss a lower path or minimum. Eight random cases were searched again, harder and from another seed: seven gave the same within 2 meV, and one a top 16% higher. In cells 1.8 times as large, three cases on graphene and h-BN had tops and wells within 7%. The other functionals are at the main one's lattice constant, so part of their spread is strain. In graphene and h-BN, RPBE gains about 0.8 eV for each Å by which the sheet's bonds lengthen in all, which can be most of a low barrier, and rev-vdW-DF2 a third of that. On the chalcogenides that turns the relaxations' noise into up to 0.01 eV, or all of helium's well. ", "definitions": "Energies count from the free, relaxed gas and the empty sheet, unless they say otherwise. The path runs from above the sheet to below it. A height is that of the gas's centre of mass over the sheet's middle plane, as that lies about the opening. A well is a minimum in which the gas is whole, and none of its atoms lies within 1.2 times their covalent radii's sum of one of the sheet's. A minimum that fails that test counts as bonded, but for a noble gas's. The energy that is simply called the well's is that of the lowest before the path's first hump, or where the faces are alike, of any deeper one after its last, whose mirror image would come first. One within the opening is any between the first and last humps, and can lie outside the sheet. The contacts are the shortest, and the tightest for the atoms' covalent radii, and needn't be whole shells. An element's widening is the mean move, away from the gas and within the sheet's plane, of its atom that is nearest to the gas and any up to 0.3 Å further. A tilt is the angle of the molecule's axis from the upward normal.", "empty_sheet": {"cell": "Ta16S32", "lattice_constant_A": 3.323, "faces_are_alike": true, "widest_straight_channel_radius_to_the_nuclei_A": 1.91, "cell_moment_muB": 0}, "free_gas": {"bonds_A": ["H–H 0.750"], "moment_muB": 0}, "outcome": "There is no barrier to give, as the learned potential found no way on which the gas came through whole and left the sheet's atoms in their places. DFT didn't test that. The search met a minimum in which the gas has broken, 0.95 eV under the free gas in rev-vdW-DF2, which includes any change in the sheet's own form. The barrier to that wasn't calculated.", "energies": {"well_over_the_free_gas_eV": {"rev-vdW-DF2": -0.05, "optB86b-vdW": -0.069, "RPBE+D3(0)": -0.066}, "bonded_minimum_over_the_free_gas_eV": {"rev-vdW-DF2": -0.95, "optB86b-vdW": -0.98, "RPBE+D3(0)": -0.87}}, "agreement": {"well_over_the_free_gas": "The 3 functionals span 0.019 eV (38% of rev-vdW-DF2's value), and agree on the sign."}, "well": {"height_A": 4.6, "tilt_degrees": 66, "own_bonds_A": ["H–H 0.753"], "closest_contacts_A": ["H to S 3.27", "H to S 3.54", "H to S 3.58", "H to S 3.64"], "bader_charge_e": 0.0, "largest_move_of_a_sheet_atom_A": 0.01, "cell_moment_muB": 0}, "bonded_minimum": {"height_A": 0.0, "tilt_degrees": 90, "own_bonds_A": ["H–H 3.323"], "closest_contacts_A": ["H to Ta 1.89", "H to Ta 1.89", "H to Ta 1.89", "H to Ta 1.89", "H to Ta 1.90", "H to Ta 1.90"], "bader_charge_e": -0.84, "largest_move_of_a_sheet_atom_A": 0.07, "cell_moment_muB": 0}, "structures": {"about": "Cartesian positions in Å, from rev-vdW-DF2, of the guest and then of 24 of the sheet's atoms about its way.", "cell": [[13.294, 0.0, 0.0], [-6.647, 11.513, 0.0], [0.0, 0.0, 17.0]], "empty": ["Ta 0.00 1.92 0.00", "S 1.66 0.96 1.57", "S 1.66 0.96 -1.57", "Ta -1.66 4.79 0.00", "S 0.00 3.84 1.57", "S 0.00 3.84 -1.57", "Ta 1.66 -0.96 0.00", "S 3.32 -1.92 1.56", "S 3.32 -1.92 -1.56", "Ta 3.31 1.92 0.00", "S -4.98 0.96 1.57", "S -4.98 0.96 -1.57", "Ta -4.98 -0.96 0.00", "S -3.32 -1.92 1.57", "S -3.32 -1.92 -1.57", "Ta -3.33 1.92 0.00", "S -1.66 0.96 1.57", "S -1.66 0.96 -1.57", "S -3.32 3.84 1.57", "S -3.32 3.84 -1.57", "Ta -0.01 -3.83 0.00", "Ta -1.66 -0.96 0.00", "S 0.00 -1.91 1.57", "S 0.00 -1.92 -1.57"], "well": ["H -0.28 0.29 4.45", "H 0.09 -0.28 4.75", "Ta 0.00 1.92 0.00", "S 1.66 0.96 1.57", "S 1.66 0.96 -1.57", "Ta -1.66 4.79 0.00", "S 0.00 3.84 1.57", "S 0.00 3.84 -1.57", "Ta 1.66 -0.96 0.00", "S 3.32 -1.92 1.56", "S 3.32 -1.92 -1.56", "Ta 3.32 1.92 0.00", "S -4.98 0.96 1.57", "S -4.98 0.96 -1.57", "Ta -4.98 -0.96 0.00", "S -3.33 -1.92 1.57", "S -3.32 -1.92 -1.57", "Ta -3.33 1.92 0.00", "S -1.66 0.96 1.56", "S -1.66 0.96 -1.57", "S -3.32 3.84 1.57", "S -3.32 3.84 -1.57", "Ta 0.00 -3.83 0.00", "Ta -1.67 -0.96 0.00", "S 0.00 -1.92 1.57", "S 0.00 -1.92 -1.57"], "bonded_minimum": ["H -1.66 2.88 0.00", "H -3.32 0.00 0.00", "Ta -0.02 1.94 0.00", "S 1.65 0.96 1.56", "S 1.65 0.96 -1.56", "Ta -1.62 4.77 0.00", "S 0.04 3.85 1.60", "S 0.04 3.85 -1.60", "Ta 1.66 -0.96 0.00", "S 3.33 -1.92 1.57", "S 3.33 -1.92 -1.57", "Ta 3.33 1.92 0.00", "S -5.01 0.98 1.57", "S -5.01 0.98 -1.57", "Ta -4.94 -0.98 0.00", "S -3.32 -1.96 1.60", "S -3.32 -1.96 -1.60", "Ta -3.28 1.89 0.00", "S -1.63 0.94 1.62", "S -1.63 0.94 -1.62", "S -3.36 3.85 1.57", "S -3.36 3.85 -1.57", "Ta 0.00 -3.84 0.00", "Ta -1.69 -0.96 0.00", "S -0.01 -1.91 1.56", "S -0.01 -1.91 -1.56"]}, "run_times": ["rev-vdW-DF2 relaxations of the perfect sheet's unit in VASP, at eight lattice constants (3 atoms): 879 s on 8 vCPUs (AMD EPYC).", "rev-vdW-DF2 relaxation in VASP, with any trials of other spin states, 3 runs (48 to 50 atoms): 761 to 1,382 s each on 32 vCPUs (AMD EPYC).", "rev-vdW-DF2 relaxation in VASP, with any trials of other spin states (2 atoms): 135 s on 8 vCPUs (AMD EPYC).", "a search for resting places and paths, by the learned potential PET-MAD-S 1.6 (50 atoms): 370 s on 8 vCPUs (AMD EPYC).", "single points in VASP, with any trials of other spin states, by rev-vdW-DF2, optB86b-vdW, RPBE+D3(0), 3 runs (48 to 50 atoms): 4,114 to 4,576 s each on 16 vCPUs (AMD EPYC).", "the guest's vibrations by finite differences, in rev-vdW-DF2, in VASP (2 atoms): 475 s on 8 vCPUs (AMD EPYC).", "single points in VASP, with any trials of other spin states, by rev-vdW-DF2, optB86b-vdW, RPBE+D3(0) (2 atoms): 114 s on 8 vCPUs (AMD EPYC).", "single points in VASP, with any trials of other spin states, by rev-vdW-DF2 (2 atoms): 42 s on 8 vCPUs (Intel Xeon)."]}